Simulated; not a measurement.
{"formula": "(H3O)2UF6", "space_group": "C2/m", "property": "refractive index and optical absorption", "method": {"name": "r²SCAN+rVV10 by independent particles, moved to HSE06's gap, without excitons, local fields, phonons or spin–orbit coupling", "program": "dft", "known_error": "We have no test on magnets, and in our tests on 54 other crystals with direct gaps over 1.2 eV, it missed the refractive index measured below the gap by 3% on average."}, "notes": ["Spin–orbit coupling, which is left out, splits a partly filled f shell, and may change the gap and this spectrum markedly.", "The onsets share the error of HSE06's gap. We have no test on such magnets, and in our tests on four magnetic dioxides of actinides HSE06 missed the measured gap by 0.3 eV on average.", "Coordinates of k are in the reciprocal axes of the conventional cell.", "The remaining notes are on the crystal's structure and ground state.", "A partly filled 5f shell has several states in r²SCAN, and a calculation can end in one that is up to 0.1 eV per atom above the lowest, with another gap and another ranking of the magnetic orders. An order of the 5f electrons can distort a crystal far more here than it really does: in our tests it strained a cubic one by 3.5%.", "The ground state's moments on uranium are the spins alone, without the orbital moments that spin–orbit coupling brings. The real moments on uranium, and their order, may be quite different, or they may vanish.", "r²SCAN puts the filled 5f levels of uranium too high and the empty ones too low, so the real gap may be much wider than r²SCAN's, as it was by 1.5 to 2 eV in our tests of three dioxides.", "With spin–orbit coupling a gap in r²SCAN+rVV10 is usually too narrow, so it needn't be nearer the real one than the gap without.", "r²SCAN+rVV10 can choose the wrong magnetic order, or give one to a crystal that really has none."], "caution": "Some of these results are doubtful; see the notes after them.", "structure": {"cell": {"a": 11.178, "b": 6.639, "c": 4.736, "beta": 106.59}, "sites": [["U", "2a", 0, 0, 0], ["O", "4i", 0.3681, 0, 0.3134], ["H", "4i", 0.2894, 0, 0.1402], ["H", "8j", 0.1253, 0.3779, 0.5549], ["F", "4i", 0.1783, 0, 0.8907], ["F", "8j", 0.094, 0.2234, 0.3231]], "relaxed_in": "r²SCAN+rVV10", "starting_structure": "a calculated one, made by putting other elements into a structure from the Materials Project or the Crystallography Open Database and relaxing it with the learned potential PET-OMat"}, "values": {"refractive_index_at_long_wavelengths": 1.44, "electronic_permittivity": 2.09, "refractive_index_at_589_nm": 1.45, "refractive_index_at_589_nm_by_polarisation": {"at 29° from a": 1.42, "along b": 1.45, "at 46° from c": 1.48}, "birefringence_at_long_wavelengths": 0.061, "birefringence_at_589_nm": 0.062, "abbe_number": 80, "onset_of_direct_absorption_at_1_per_μm_eV": 6.28, "onset_above_band_gap_eV": 2.58, "onset_of_direct_absorption_at_10_per_μm_eV": 7.09, "direct_absorption_at_589_nm_per_μm": 0, "efficiency_of_an_ideal_solar_cell_0.5_μm_thick_by_direct_absorption_percent": 0.0}, "ground_state": {"method": "r²SCAN+rVV10", "program": "dft", "energy_above_hull_meV_per_atom": 60, "magnetic_order": "ferromagnetic", "kind_of_order_is_decided_in_this_method": false}, "notes_on_the_results": {"notes": ["Every transition is moved up by 2.27 eV, which makes the least direct gap 3.71 eV, as in HSE06. That is also its band gap, to within 0.02 eV.", "The transition across r²SCAN+rVV10's least direct gap, at a point near k = (0.58, 0, −0.19), is forbidden or nearly so: its Kane energy 2|p|²/m is under 0.01 eV. No transition at that point up to 3.0 eV higher has a mean Kane energy of 1 eV.", "Direct absorption that is under 1 per μm, but can still matter in a thick piece, begins at the least direct gap of 3.71 eV.", "Some polarisation reaches 1 per μm at 4.43 eV, but from 4.44 to 5.95 eV none does, and only at 6.86 eV do they all. The first polarisation lies nearly perpendicular to the ab plane and the last at 19° from a, 64° apart. In between, the strongest absorption falls back to 0.00 per μm, at 5.03 eV.", "Up to 11 eV, the mean ε₂, smoothed by 0.1 eV, has peaks of 0.60 at 7.2 eV, 0.79 at 9.2 eV and 1.0 at 10.0 eV.", "The shift exceeds the gap that it corrects, so the strength of the absorption near the edge is uncertain. Where that absorption is strong, the index is uncertain too, even at long wavelengths. In a magnet one shift for all transitions is crude, and those within an ion's own shell, which colour many such crystals, are missing. With uranium, spin–orbit coupling could lower the edge by anything from almost nothing to about 1.2 eV, and no value from this spectrum is corrected for that. If p, d or f levels of uranium form a band edge, spin–orbit coupling mixes them, which can brighten a weak or forbidden transition, though not one that parity forbids, and can shrink the spread between polarisations. r²SCAN+rVV10 misplaces the f levels of uranium, so the transitions from or to them are unreliable.", "A weaker band lies below the main absorption, and the onset at 1 per μm may be either's.", "The remaining notes are on the crystal's structure and ground state.", "The crystal's relaxation began in space group P-3m1 with 15 atoms in the primitive cell, and didn't keep that symmetry.", "The magnetic order is undecided, since the lowest states are too close to rank with confidence."]}, "run_times": {"this_property": ["HSE06 single point with band energies, 2 runs (15 atoms, 48 k-points, bands at 4 k-points, spin-polarised): 3.2 to 4.0 min each on 16 vCPUs (Intel Xeon).", "PBEsol+U single point, 2 runs (15 atoms, 3×3×3 k-mesh, spin-polarised): 11 to 19 s each on 4 vCPUs (Intel Xeon).", "PBEsol+U search for the lowest filling of the orbitals (15 atoms, 3×3×3 k-mesh, spin-polarised, light settings): 66 s on 4 vCPUs (Intel Xeon).", "r²SCAN+rVV10 single point with independent-particle optics, 2 runs (15 atoms, 252 k-points, spin-polarised): 68 s (1 k-point for the optics, 31 empty bands) and 6.1 min (52 empty bands, k·p interpolation between the k-points) on 16 vCPUs (Intel Xeon).", "Together these used 4.0 vCPU-hours."]}}